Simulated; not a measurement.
{"formula": "RbTl2MnCl6", "space_group": "P2_1/c", "property": "a calculation that gave no result", "of": {"calculation": "magnetocrystalline anisotropy", "settings": {"functional": "r2SCAN", "self-consistent": false}}, "method": {"name": "magnetocrystalline anisotropy, for the crystal as relaxed in r²SCAN+U+rVV10 (U = 1.7 eV on Mn)", "program": "dft"}, "notes": ["The remaining notes are on the crystal's structure and ground state.", "In our tests on five chlorides and bromides, the gap in r²SCAN with a U was up to 1.5 eV too narrow.", "r²SCAN+U+rVV10 can choose the wrong magnetic order, or give one to a crystal that really has none."], "caution": "The crystal's structure or ground state is in some doubt; see the notes after the results.", "structure": {"cell": {"a": 7.089, "b": 8.201, "c": 11.439, "beta": 120.18}, "sites": [["Rb", "2a", 0, 0, 0], ["Tl", "4e", 0.1945, 0.0691, 0.7362], ["Mn", "2d", 0.5, 0, 0.5], ["Cl", "4e", 0.1612, 0.1572, 0.4678], ["Cl", "4e", 0.2891, 0.7366, 0.9122], ["Cl", "4e", 0.4235, 0.0792, 0.2851]], "relaxed_in": "r²SCAN+U+rVV10 (U = 1.7 eV on Mn)", "starting_structure": "a calculated one from the Alexandria database"}, "ground_state": {"method": "r²SCAN+U+rVV10", "program": "dft", "energy_above_hull_meV_per_atom": 88, "magnetic_order": "ferromagnetic", "kind_of_order_is_decided_in_this_method": false}, "notes_on_the_results": {"notes": ["The anisotropy is not settled, since second variation comes out unstable, and self-consistent runs alone aren't made for an order of so low a symmetry. The finest k-mesh has 36 points, with a smearing of 0.05 eV. An unstable response may be the method's fault, or the calculated collinear order may be no minimum.", "The remaining notes are on the crystal's structure and ground state.", "The magnetic order is undecided, since the lowest states are too close to rank with confidence.", "The gap depends on the order: in r²SCAN+U+rVV10 and on the same k-points, another state, with opposed spins and no net moment, has a gap that is 0.07 eV wider."]}, "run_times": {"this_calculation": ["r²SCAN single point with force-theorem magnetic anisotropy, stopped by an error, 3 runs (20 atoms, 36 k-points, spin-polarised): 37 s to 2.8 min each on 16 vCPUs, summing to 5.6 min.", "r²SCAN single point (20 atoms, 36 k-points, spin-polarised): 37 s on 16 vCPUs (Intel Xeon).", "pymatgen, Ewald sums of magnetic dipoles: 2 s on 4 vCPUs (AMD EPYC).", "Together these used 1.7 vCPU-hours."]}}